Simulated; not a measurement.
{"formula": "Sc3Pd4Sn4", "space_group": "Immm", "property": "Mössbauer parameters", "of": {"nucleus": "119Sn"}, "method": {"name": "r²SCAN", "program": "dft", "known_error": "In our tests its isomer shifts missed 27 measured ones by 0.12 mm/s on average, and its splittings were typically a quarter off, and too large for tin(II)."}, "notes": ["The parameters are for atoms at rest. Velocities are for the γ ray of 23.87 keV. The splitting has the sign of eQVzz, for the excited level's tabulated quadrupole moment Q of −132 mb (Stone, IAEA, INDC(NDS)-0833, 2021). A site's number counts its element's sites in the structure's order.", "The isomer shift is against CaSnO₃ or SnO₂, from the density at the nucleus by a straight line that is fitted to the measured shifts of 27 sites. How well it ranks similar crystals hasn't been tested.", "Spin–orbit coupling is left out, which can move the gradients at and beside Sn. In our tests it moved some heavy elements' by next to nothing, and Bi's in Bi₂Se₃ by over half.", "Where the asymmetry is near 1, the signs and Vzz's axis say little."], "structure": {"cell": {"a": 4.256, "b": 7.322, "c": 14.204}, "sites": [["Sc", "2a", 0, 0, 0], ["Sc", "4j", 0.5, 0, 0.372], ["Pd", "8l", 0, 0.2962, 0.3217], ["Sn", "4h", 0, 0.1974, 0.5], ["Sn", "4i", 0, 0, 0.2141]], "relaxed_in": "r²SCAN", "starting_structure": "a guess, made by putting other elements into a structure that a learned potential had relaxed, and scaling its cell"}, "values": {"sites": {"Sn1": {"isomer_shift_mm_per_s": 1.75, "quadrupole_splitting_mm_per_s": -1.03, "Vzz_1e21_V_per_m2": 12.2, "asymmetry": 0.33, "Vzz_axis": "along b (towards a neighbouring Sn)"}, "Sn2": {"isomer_shift_mm_per_s": 1.59, "quadrupole_splitting_mm_per_s": 0.69, "Vzz_1e21_V_per_m2": 7.2, "asymmetry": 0.98}}, "mean_isomer_shift_mm_per_s": 1.67}, "ground_state": {"method": "r²SCAN", "program": "dft", "energy_above_hull_meV_per_atom": 87, "magnetic_order": "none"}, "notes_on_the_results": {"notes": ["At Sn2 the asymmetry is so near 1 that the quadrupole splitting and Vzz have no sign.", "By Löwdin's projections, Sn1's valence shell holds 1.42 s and 3.23 p electrons, of which the p orbital along the axis of Vzz holds 0.93 electrons, and the two across it 1.15 each on average; Sn2's valence shell holds 1.38 s and 3.07 p electrons, of which the p orbital along the axis of Vzz holds 0.99 electrons, and the two across it 1.04 each on average. These counts move charge from anions to cations, so they compare only between sites with like neighbours, and to about 0.03 electron. In our tests such counts followed large changes of a gradient, but not always those of about 10%. In a few test crystals an s electron was worth about +3.6 mm/s of shift, and a p electron −0.4."]}, "run_times": {"this_property": ["r²SCAN single point with electric field gradients (11 atoms, 960 k-points): 17 s on 16 vCPUs (AMD EPYC).", "r²SCAN single point with electric field gradients (11 atoms, 432 k-points): 34 s on 4 vCPUs (Intel Xeon).", "r²SCAN single point (11 atoms, 432 k-points): 54 s on 4 vCPUs (Intel Xeon).", "Together these used 10 vCPU-minutes."]}}